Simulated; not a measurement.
{"formula": "CrZr2Se4", "space_group": "C2/m", "property": "orbital make-up of the electronic states", "method": {"name": "r²SCAN, with Löwdin's projections of the states", "program": "our DFT code", "known_error": "In our tests on 61 crystals, our DFT code and VASP agreed within 0.05 eV on a centre and 1 point on a share nine times in ten, but another choice of orbitals often changes a share by 10 to 60% of itself, and typically moves a centre by 0.1 eV, or by 0.3 for an early metal's d and 0.7 for a metal's p."}, "notes": ["Our DFT code projects the states on free atoms' orbitals, made orthogonal by Löwdin's method, and our own script averages over energy, so counts and shares are approximate.", "A shell's centre is the mean energy of the middle 80% of its filled states, over all its element's atoms, and its marks are the means around their 10% and 90% points. Its count includes its share of the bonds, so a formally empty shell has one too.", "Energies are from the Fermi level, and states are counted down to −17 eV. A shell may have gaps between its marks, so its centre is a mean and needn't be a level. Weight in a distant band can pull a mark far out, and the centre too.", "Densities of states are of both spins, and are converged to about 5%, except beside narrow peaks and in dips. Those at the Fermi level are averaged over about 0.1 eV, so beside a steep edge they take in its tail.", "The rest of the states lies in shells that aren't named, such as most elements' outer s, or in no orbital, as between the atoms. Most metals' empty p shells aren't projected on, so their neighbours' counts and shares take in part of that weight.", "These states are calculated without spin–orbit coupling, which would split Se 4p.", "The remaining notes are on the crystal's structure and ground state.", "Without a U, r²SCAN can turn an insulating sulfide or selenide with moments into a metal, as r²SCAN did GaV₄S₈ in our tests, though most such metals had no gap in HSE06 either.", "r²SCAN can give a metal moments that are too large, or that the real one lacks, and can choose the wrong order.", "r²SCAN puts the magnetic metals Cr, Fe and Co too low in energy beside many of their compounds, so this crystal's energy above the hull may be too high."], "structure": {"cell": {"a": 14.355, "b": 3.745, "c": 6.473, "beta": 117}, "sites": [["Cr", "2a", 0, 0, 0], ["Zr", "4i", 0.2547, 0, 0.262], ["Se", "4i", 0.1188, 0, 0.4473], ["Se", "4i", 0.3771, 0, 0.0418]], "relaxed_in": "r²SCAN", "starting_structure": "a calculated one from the Alexandria database"}, "values": {"filled_shells": {"Cr 3d": {"electrons_per_atom": 4.9, "centre_eV": -2.2, "lower_mark_eV": -4.9, "upper_mark_eV": -0.6}, "Zr 4d": {"electrons_per_atom": 2.9, "centre_eV": null, "lower_mark_eV": null, "upper_mark_eV": -0.5}, "Se 4p": {"electrons_per_atom": 4.6, "centre_eV": -4.19, "lower_mark_eV": -5.8, "upper_mark_eV": -2.5}}, "states_at_the_fermi_level_per_eV_per_atom": 0.34, "mean_states_per_eV_per_atom_in_ranges_from_the_fermi_level": {"−1.5 to 0 eV": 0.33, "−0.3 to 0 eV": 0.25, "0 to 0.3 eV": 0.47, "0 to 1.5 eV": 0.58}, "shares_at_the_fermi_level_percent": {"Zr 4d": 61, "Se 4p": 16, "Cr 3d": 16, "the rest": 6}, "states_at_the_fermi_level_per_eV_per_atom_of_its_element": {"Cr 3d": 0.38, "Zr 4d": 0.74, "Se 4p": 0.098}}, "ground_state": {"method": "r²SCAN", "program": "our DFT code", "energy_above_hull_meV_per_atom": 12, "magnetic_order": "antiferromagnetic"}, "notes_on_the_results": {"notes": ["Part of Zr 4d lies far down, among the s bands, which pull its lower mark down to −9.2 eV, and can pull its centre too, which comes out at −3.48 eV, so neither is given as a value.", "Within 1.5 eV of the Fermi level the density of states, per eV and atom and averaged over about 0.1 eV, is highest (0.69) at the lower end of that range. Unaveraged, it is under 0.002, as in a gap or a very light band, from about −1.32 to −1.07 eV."]}, "run_times": {"this_property": ["Our DFT code, r²SCAN single point with density of states (14 atoms, 180 k-points, 1,080-point k-mesh for the density of states, spin-polarised): 2.0 min on 16 vCPUs (AMD EPYC)."]}}